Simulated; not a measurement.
{"property": "binding of a point defect to a dislocation", "host": "SiC", "host_structure": "zinc-blende", "dislocation": "30° Shockley partial", "burgers_vector": "1/6⟨112⟩, 1.78 Å long", "line": "⟨110⟩", "glide_plane": "{111}", "core": "Si core", "form": "glide set, with its core atoms paired along the line", "defect": "Si in place of C", "series": ["Substitutes for C, and its vacancy, at the 30° Shockley partial (Si core) in 3C-SiC, by defect", "Si in place of C at the dislocations of 3C-SiC, by dislocation"], "definition": "The defect's energy in the perfect crystal less that at its best place found at the core, each over the same cell without it, so that a positive value means attraction. The defect is defined by the atoms added and removed, and may take any shape. The main value has the Fermi level at the middle of each method's own gap, and on each side the charge that HSE06 makes stable there, among those found. The cores' own bands keep their filling.", "cell": "A periodic cell of 576 atoms, 12.3 Å long along the line, has two straight dislocations of opposite sign, joined by a ribbon of intrinsic stacking fault. Each lies 15 Å from the nearest other, and the cell was strained to cancel its mean stress, except along the line. The two cores are chemically unlike. One dislocation takes the defect.", "method": "Plane-wave PAW DFT in our DFT code, at 0 K, with no vibrations or spin–orbit coupling. Every run has a cutoff of 330 eV (the middle of its fade, and below the program's default for many elements) and Gaussian smearing of 0.01 eV. r²SCAN relaxed the structures, at its own lattice. The values in HSE06 and a dielectric-dependent r²SCAN hybrid (15.3% exact exchange, which is 1/ε∞ in r²SCAN) are single points on those. Each supercell's energy follows our DFT code's search for lower electronic states, magnetic ones included. The reference is a perfect supercell of 576 atoms with the same length along the line. Forces are under 0.02 eV/Å, at the k-point (¼, ¼, ¼). Charged cells have Kumagai and Oba's correction, with r²SCAN's static permittivity (a mean of 9.8), and the two cells are aligned by the potential at the atoms farthest from the cores. A charge counts only where our own test finds its carriers bound to the defect, and not spread through the cell or along a core. A carrier that only a hybrid's own relaxation would trap is missed.", "search": "At the core the learned potential PET-MAD made 66 relaxations, from unlike sites and from random leaps. At each charge of the main search another learned potential relaxed 44 starts. DFT relaxed 25 structures: the lowest of those and some sites picked for their strain or bonding, and at other charges its own lowest and some with a bond opened. The perfect crystal was searched likewise, with 9 in DFT.", "known_errors": "This kind of calculation missed its small check against measurements. In Si, r²SCAN binds neutral O 44% and neutral B 90% more strongly than measured, and neutral Au 53% more weakly, though measurements average over sites. A weaker check of sites, mostly against images of nitride alloys, passed with 9 of 10: in eight cases in GaN, AlN and diamond (four from one experiment) r²SCAN puts the solute on the observed side of the core, as its size alone would, and in GaN it picks the dislocation that gathers more Al, but not the one that gathers more Mg. Binding energies in other hosts, and the charge levels, are unchecked. In 15 repeats, a cell with 1.8 times the atoms changed r²SCAN's binding by 0.025 eV (3%) on average, and by up to 0.08 eV (20%) for a charged dopant in GaAs. In 5, a longer line changed it by 0.016 eV (1%) on average. In 29 random cases, two searches from different seeds, one twice as wide and neither with exchanges of atoms, gave main values within 0.05 eV in 25. For a vacancy and an interstitial in SiC they differed by 0.6 and 0.7 eV (19 and 66%). In 6 cases the energy at some charge differed by over 0.1 eV, so the other charges and the levels are less sure. On 67 bindings in 14 semiconductors, r²SCAN in VASP differed by 0.024 eV (2%) on average, and at most by 0.18 eV (43%), for Cu in InP. That leaves out five in which VASP ended in another spin state, and those in which it gave no value. In 58 tests of r²SCAN, PBEsol and RPBE on small cells, these settings gave forces within 0.5% of those at 600 eV with the default cores.", "charge": {"at_the_core": 0, "in_the_perfect_crystal": 0}, "binding_energy_eV": {"r²SCAN": 1.42, "HSE06": 1.43, "dielectric-dependent r²SCAN hybrid": 1.46}, "agreement": "All find attraction. They span 0.04 eV, or 3% of their mean size.", "by_charge": {"+3": {"r²SCAN at the core": "4 Si at 2.20–2.24 Å, 1.0 μB, but not stable while the clean core is neutral, so the core itself may hold these carriers", "r²SCAN in the perfect crystal": "not calculated"}, "+2": {"r²SCAN at the core": "5 Si at 2.17–2.59 Å, 0.0 μB", "r²SCAN in the perfect crystal": "4 Si at 2.16–2.23 Å, 0.0 μB, and metastable, as freeing carriers to a band gains 0.18 eV"}, "+1": {"r²SCAN at the core": "4 Si at 2.21–2.24 Å, 1.0 μB", "r²SCAN in the perfect crystal": "4 Si at 2.15–2.20 Å, 1.0 μB", "binding_eV": {"r²SCAN": 1.67}}, "0": {"r²SCAN at the core": "4 Si at 2.14–2.22 Å, 0.0 μB", "r²SCAN in the perfect crystal": "4 Si at 2.15 Å, 0.0 μB", "binding_eV": {"r²SCAN": 1.42, "HSE06": 1.43}}, "−2": {"r²SCAN at the core": "leaves electrons in a band", "r²SCAN in the perfect crystal": "leaves electrons in a band"}}, "charge_levels": {"about": "Transitions between the charges that count, in eV above the perfect crystal's valence edge, so with no shallow, hydrogen-like ones. HSE06 has only the charges that r²SCAN makes stable, or nearly so, in or near its gap, at the core or in the crystal. The core's are given only within the window in which the clean core stays neutral, as judged by the clean array's bands and by opening a bond to trap two carriers.", "r²SCAN": {"crystal's_gap": 1.72, "in_the_perfect_crystal": {"+1/0": 0.12}, "window": [0.49, 1.72], "at_the_core": "none found", "binding_eV_with_the_Fermi_level_at_the_window's_ends": [1.42, 1.42]}, "HSE06": {"crystal's_gap": 2.23, "in_the_perfect_crystal": {"+1/0": 0.32}, "window": [0.77, 2.23], "at_the_core": {"+2/0": 0.81}, "binding_eV_with_the_Fermi_level_at_the_window's_ends": [1.5, 1.43]}}, "by_place": {"about": "r²SCAN's binding at each unlike place that it relaxed, with the charge 0 there and in the perfect crystal.", "columns": ["x from the core's middle (Å)", "y", "the clean site's volume (% over the crystal's)", "nearest atoms", "binding (eV)"], "rows": [[-0.3, -2.6, 6.6, "4 Si at 2.14–2.22 Å", 1.42], [-0.3, -2.6, 6.5, "4 Si at 2.14–2.21 Å", 1.27], [1.6, -0.2, 6.8, "4 Si at 2.14–2.22 Å", 0.87], [-1.4, -0.2, 5.5, "4 Si at 2.14–2.22 Å", 0.67], [6.8, -7.8, 0.2, "4 Si at 2.15 Å", 0.06, "between the dislocations"], [0.1, 2.4, -3.0, "4 Si at 2.11–2.16 Å", -0.7]]}, "structures_in_r²SCAN": {"about": "Of the main states. Atoms are given in Å from the guest, with z along the line, and at the core y normal to {111}. The crystal's nearest neighbours are 1.89 Å apart. A Löwdin charge depends on its basis, and suits only a comparison of the two places.", "clean_core": {"period_ang": 6.16, "in_6.16_ang_of_line": {"rings_of_3_4_5_or_7_atoms": {"5": 3}, "atoms_without_their_four_usual_neighbours": {"Si bonded to 3 C and 1 Si": 2}}, "shortest_and_longest_bonds_ang": {"Si–C": [1.84, 2.0], "Si–Si": [2.37, 2.37]}, "least_and_greatest_bond_angle_deg": [91, 124]}, "at_the_core": {"ang_from_the_core's_middle": 2.7, "side": "away from the extra half-plane (stretched)", "clean_site's_Voronoi_volume_percent_over_the_crystal's": 6.6, "clean_site's_neighbours": {"Si": 4}, "electron's_potential_energy_at_the_clean_site_over_the_far_atoms'_eV": -0.35, "nearest_atoms": "4 Si at 2.14–2.22 Å", "ang_off_its_site": 0.08, "host_atoms_that_moved_over_0.3_bonds": 0, "Lowdin_charge_e": -0.21, "moment_added_to_the_cell_muB": 0.0, "atoms": ["Si 0.00 0.00 0.00", "Si -1.11 0.63 1.71", "Si -0.04 -2.20 0.13", "Si 2.08 0.61 0.43", "Si -1.17 0.64 -1.78", "C 2.78 -0.13 -1.18", "C -1.19 2.48 1.28", "C -0.05 -0.05 -3.09", "C 0.89 -2.69 -1.42", "C -0.03 -0.06 3.21", "C -2.86 -0.11 1.52", "C -1.87 -2.68 0.05", "Si 1.80 0.54 -2.69", "Si 0.43 3.21 0.62", "C -2.88 -0.12 -1.64", "C 0.88 -2.69 1.73", "C 2.14 2.46 0.72", "C -1.32 2.47 -1.91"]}, "in_the_perfect_crystal": {"nearest_atoms": "4 Si at 2.15 Å", "ang_off_its_site": 0.0, "host_atoms_that_moved_over_0.3_bonds": 0, "Lowdin_charge_e": -0.18, "moment_added_to_the_cell_muB": 0.0, "relaxation_volume_from_the_cell's_pressure_ang3": 15.8, "atoms": ["Si 0.00 0.00 0.00", "Si -1.02 0.72 1.75", "Si -1.02 0.72 -1.75", "Si 2.03 0.72 0.00", "Si 0.00 -2.15 0.00", "C 0.00 0.00 -3.15", "C 0.00 0.00 3.15", "C 2.74 0.00 1.58", "C 2.74 0.00 -1.58", "C 0.91 -2.58 1.58", "C 0.91 -2.58 -1.58", "C 1.83 2.58 0.00", "C -1.83 -2.58 0.00", "C -0.92 2.59 1.58", "C -2.74 0.00 1.58", "C -0.92 2.59 -1.58", "C -2.74 0.00 -1.58"]}}, "run_times": ["r²SCAN relaxation of the host alone in the dipole's cell, with a search for lower electronic states, in our DFT code (576 atoms): 290 s on 16 vCPUs (AMD EPYC).", "a search of a defect's sites and shapes, with the learned potential PET-MAD, 2 runs (576 atoms): 303 to 357 s each on 16 vCPUs (AMD EPYC, Intel Xeon).", "r²SCAN relaxation of the defect in the dipole's cell, with a search for lower electronic states, in our DFT code, 25 runs (576 atoms): 18 to 49 s each on one H100.", "relaxations with a learned potential, and not DFT, 9 runs (576 atoms): 6 to 9 s each on one shared H100.", "r²SCAN relaxation of the host after the guest has left, in the dipole's cell, with a search for lower electronic states, in our DFT code, 2 runs (576 atoms): 20 s each on one H100.", "HSE06 single point of the defect in the dipole's cell, with a search for lower electronic states, in our DFT code, 3 runs (576 atoms): 30 to 34 s each on one H100.", "HSE06 single point of the host alone in the dipole's cell, with a search for lower electronic states, in our DFT code (576 atoms): 27 s on one H200.", "r²SCAN relaxation of carriers that the clean core traps, in the dipole's cell, with a search for lower electronic states, in our DFT code, 2 runs (576 atoms): 298 to 303 s each on 16 vCPUs (AMD EPYC).", "HSE06 single point of carriers that the clean core traps, in the dipole's cell, with a search for lower electronic states, in our DFT code (576 atoms): 28 s on one H200.", "dielectric-dependent r²SCAN hybrid single point of the defect in the dipole's cell, with a search for lower electronic states, in our DFT code (576 atoms): 39 s on one H100.", "dielectric-dependent r²SCAN hybrid single point of the host alone in the dipole's cell, with a search for lower electronic states, in our DFT code (576 atoms): 38 s on one H200.", "r²SCAN relaxation of the host alone in the perfect supercell, with a search for lower electronic states, in our DFT code (576 atoms): 245 s on 16 vCPUs (AMD EPYC).", "r²SCAN relaxation of the defect in the perfect supercell, with a search for lower electronic states, in our DFT code, 9 runs (576 atoms): 249 to 1,307 s each on 16 vCPUs (AMD EPYC).", "HSE06 single point of the defect in the perfect supercell, with a search for lower electronic states, in our DFT code, 2 runs (576 atoms): 39 to 80 s each on one H200.", "HSE06 single point of the host alone in the perfect supercell, with a search for lower electronic states, in our DFT code (576 atoms): 29 s on one H200.", "HSE06 single point of the defect in the perfect supercell, with a search for lower electronic states, in our DFT code (576 atoms): 31 s on one H100.", "dielectric-dependent r²SCAN hybrid single point of the defect in the perfect supercell, with a search for lower electronic states, in our DFT code (576 atoms): 42 s on one H100.", "dielectric-dependent r²SCAN hybrid single point of the host alone in the perfect supercell, with a search for lower electronic states, in our DFT code (576 atoms): 36 s on one H200."]}